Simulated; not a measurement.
{"material": "amorphous Al₀.₆B₀.₄O₁.₅ on GaN", "family": "amorphous insulators on GaN and silicon carbide", "design": {"channel": "GaN", "host": "Al", "guest": "B", "share": 0.4, "nitrogen": 0}, "what": "one periodic stack of amorphous Al₀.₆B₀.₄O₁.₅ and GaN(0001), with two interfaces", "formula": "Al31Ga120B21H18N120O87", "method": "Quenched from the melt with the learned potential PET-MAD, and partly relaxed in r²SCAN with the channel's inner planes held. The barriers use this stack's line-up, HSE06 edges for the channel, and dielectric-dependent PBE0 edges for the vibrating glass. The channel is two mirrored halves, whose backs are capped with hydrogen and face each other across a gap.", "check_against_measurements": {"summary": "Barriers for holes were compared with 18 photoemission values from three groups, mostly of simple oxides on GaN. A change of insulator within one group's values was 0.63 eV off, against 1.03 eV for predicting no change, but among the metal oxides alone it was hardly better than predicting no change. Barriers for electrons failed the same check (1.6 eV off, no better than no change), and oxynitrides, the interface's own dipole and the other properties are unchecked.", "properties": {"barrier for holes": {"bar": "missed, with an error in a change of 0.63 eV, where 0.5 was allowed and predicting no change gives 1.03", "least_change_taken_as_resolved": "0.65 eV"}}, "failed": {"barrier for electrons": "an error in a change of 1.63 eV, against a bar of 0.50 and 1.60 for predicting no change"}}, "known_limit": "Against 12 measured cases on GaN and SiC, ten of this method's conduction edges were within about 0.8 eV, as often high as low. MgO's was about 3 eV too low, and that of an oxide of Al and Ti 1.5 eV too high. So a change in the barrier for electrons between insulators was no better than predicting none.", "caveats": ["By our own rule, a cell is partly crystallised if its cations' strongest Bragg peak is over half a perfect crystal's. Glassy ones have 0.15 to 0.4 of it, and some lie between.", "The hybrid's gaps of these glasses can miss those of real films by about 2 eV either way. Silica's is 9.9 eV against a measured 8.9 (Afanas'ev and Stesmans, 2000), and MgO's barriers on GaN are 2.3 eV for holes and 0.1 for electrons, against a measured 1.2 and 2.8 (Supardan and colleagues, 2019)."], "against_photoemission": "This very pair wasn't compared. In the check's Al₂O₃ on GaN, the insulator's conduction edge over the channel's valence edge is 0.13 eV above the median of 3 series of measurements (whose values span 0.8 eV), and the barrier for holes is within 0.1 eV of the median of 2 series of measurements (whose values span 0.8 eV). In the check's Al₀.₆₄Ti₀.₃₆O₁.₆₈ on GaN, the insulator's conduction edge over the channel's valence edge is 1.55 eV above one group's measured value, and the barrier for holes is 0.66 eV above one group's measured value. This design may miss by another amount.", "quench_ps": 13.8, "partly_crystallised": false, "strongest_bragg_peak_of_the_cations": 0.211, "barriers_ev": {"electrons": 3.621, "holes": 1.549}, "r2scan_gap_at_one_k_point_ev": 1.361, "largest_force_left_ev_angstrom": 0.095, "structure_from_learned_potential": {"lattice_angstrom": [[9.567, 5.524, 0.0], [-9.567, 5.524, 0.0], [0.0, 0.0, 47.239]], "sites_fractional": [["Ga", 0.0065, 0.4981, 0.5932], ["Ga", 0.1621, 0.8242, 0.5945], ["Ga", 0.0038, 0.9943, 0.5959], ["Ga", 0.1803, 0.3403, 0.5942], ["Ga", 0.3332, 0.666, 0.5938], ["Ga", 0.3355, 0.1726, 0.595], ["Ga", 0.5081, 0.5065, 0.5954], ["Ga", 0.6718, 0.8454, 0.5946], ["Ga", 0.5035, 0.0039, 0.5873], ["Ga", 0.6658, 0.3345, 0.5942], ["Ga", 0.8334, 0.6652, 0.593], ["Ga", 0.8458, 0.1695, 0.5918], ["N", 0.1669, 0.6696, 0.5776], ["N", 0.3323, 0.0003, 0.5826], ["N", 0.1667, 0.1647, 0.5816], ["N", 0.3442, 0.5055, 0.5794], ["N", 0.5005, 0.836, 0.5802], ["N", 0.5015, 0.3353, 0.5802], ["N", 0.6708, 0.6766, 0.5811], ["N", 0.8426, 0.0018, 0.58], ["N", 0.6734, 0.1686, 0.5798], ["N", 0.8323, 0.4982, 0.5803], ["N", 0.001, 0.8309, 0.5801], ["N", 0.0113, 0.3353, 0.5796], ["Ga", 0.1665, 0.6671, 0.538], ["Ga", 0.3309, 0.9996, 0.539], ["Ga", 0.1658, 0.1663, 0.5398], ["Ga", 0.3349, 0.5006, 0.539], ["Ga", 0.4996, 0.8314, 0.5384], ["Ga", 0.5002, 0.3342, 0.5392], ["Ga", 0.6666, 0.6676, 0.5395], ["Ga", 0.8351, 0.9996, 0.539], ["Ga", 0.6691, 0.1687, 0.5381], ["Ga", 0.8334, 0.5001, 0.5391], ["Ga", 1.0, 0.8331, 0.5391], ["Ga", 0.0027, 0.3347, 0.5387], ["N", 0.0, 0.5, 0.5254], ["N", 0.1667, 0.8333, 0.5254], ["N", 0.0, 0.0, 0.5254], ["N", 0.1667, 0.3333, 0.5254], ["N", 0.3333, 0.6667, 0.5254], ["N", 0.3333, 0.1667, 0.5254], ["N", 0.5, 0.5, 0.5254], ["N", 0.6667, 0.8333, 0.5254], ["N", 0.5, 0.0, 0.5254], ["N", 0.6667, 0.3333, 0.5254], ["N", 0.8333, 0.6667, 0.5254], ["N", 0.8333, 0.1667, 0.5254], ["Ga", 0.0, 0.5, 0.484], ["Ga", 0.1667, 0.8333, 0.484], ["Ga", 0.0, 0.0, 0.484], ["Ga", 0.1667, 0.3333, 0.484], ["Ga", 0.3333, 0.6667, 0.484], ["Ga", 0.3333, 0.1667, 0.484], ["Ga", 0.5, 0.5, 0.484], ["Ga", 0.6667, 0.8333, 0.484], ["Ga", 0.5, 0.0, 0.484], ["Ga", 0.6667, 0.3333, 0.484], ["Ga", 0.8333, 0.6667, 0.484], ["Ga", 0.8333, 0.1667, 0.484], ["N", 0.1667, 0.6667, 0.4704], ["N", 0.3333, 1.0, 0.4704], ["N", 0.1667, 0.1667, 0.4704], ["N", 0.3333, 0.5, 0.4704], ["N", 0.5, 0.8333, 0.4704], ["N", 0.5, 0.3333, 0.4704], ["N", 0.6667, 0.6667, 0.4704], ["N", 0.8333, 1.0, 0.4704], ["N", 0.6667, 0.1667, 0.4704], ["N", 0.8333, 0.5, 0.4704], ["N", 0.0, 0.8333, 0.4704], ["N", 1.0, 0.3333, 0.4704], ["Ga", 0.1667, 0.6667, 0.429], ["Ga", 0.3333, 1.0, 0.429], ["Ga", 0.1667, 0.1667, 0.429], ["Ga", 0.3333, 0.5, 0.429], ["Ga", 0.5, 0.8333, 0.429], ["Ga", 0.5, 0.3333, 0.429], ["Ga", 0.6667, 0.6667, 0.429], ["Ga", 0.8333, 1.0, 0.429], ["Ga", 0.6667, 0.1667, 0.429], ["Ga", 0.8333, 0.5, 0.429], ["Ga", 0.0, 0.8333, 0.429], ["Ga", 1.0, 0.3333, 0.429], ["N", 0.0, 0.5, 0.4155], ["N", 0.1667, 0.8333, 0.4155], ["N", 0.0, 0.0, 0.4155], ["N", 0.1667, 0.3333, 0.4155], ["N", 0.3333, 0.6667, 0.4155], ["N", 0.3333, 0.1667, 0.4155], ["N", 0.5, 0.5, 0.4155], ["N", 0.6667, 0.8333, 0.4155], ["N", 0.5, 0.0, 0.4155], ["N", 0.6667, 0.3333, 0.4155], ["N", 0.8333, 0.6667, 0.4155], ["N", 0.8333, 0.1667, 0.4155], ["Ga", 0.0, 0.5, 0.374], ["Ga", 0.1667, 0.8333, 0.374], ["Ga", 0.0, 0.0, 0.374], ["Ga", 0.1667, 0.3333, 0.374], ["Ga", 0.3333, 0.6667, 0.374], ["Ga", 0.3333, 0.1667, 0.374], ["Ga", 0.5, 0.5, 0.374], ["Ga", 0.6667, 0.8333, 0.374], ["Ga", 0.5, 0.0, 0.374], ["Ga", 0.6667, 0.3333, 0.374], ["Ga", 0.8333, 0.6667, 0.374], ["Ga", 0.8333, 0.1667, 0.374], ["N", 0.1667, 0.6667, 0.3605], ["N", 0.3333, 1.0, 0.3605], ["N", 0.1667, 0.1667, 0.3605], ["N", 0.3333, 0.5, 0.3605], ["N", 0.5, 0.8333, 0.3605], ["N", 0.5, 0.3333, 0.3605], ["N", 0.6667, 0.6667, 0.3605], ["N", 0.8333, 1.0, 0.3605], ["N", 0.6667, 0.1667, 0.3605], ["N", 0.8333, 0.5, 0.3605], ["N", 0.0, 0.8333, 0.3605], ["N", 1.0, 0.3333, 0.3605], ["H", 0.3333, 1.0, 0.3389], ["H", 0.1667, 0.1667, 0.3389], ["H", 0.3333, 0.5, 0.3389], ["H", 0.5, 0.8333, 0.3389], ["H", 0.6667, 0.6667, 0.3389], ["H", 0.6667, 0.1667, 0.3389], ["H", 0.8333, 0.5, 0.3389], ["H", 0.0, 0.8333, 0.3389], ["H", 1.0, 0.3333, 0.3389], ["Ga", 0.9987, 0.4906, 0.9964], ["Ga", 0.1689, 0.8365, 0.9995], ["Ga", 0.0005, 0.9984, 0.0025], ["Ga", 0.1766, 0.3398, 0.001], ["Ga", 0.3402, 0.6754, 0.998], ["Ga", 0.336, 0.1636, 0.0017], ["Ga", 0.5018, 0.498, 0.9971], ["Ga", 0.6696, 0.8331, 0.0083], ["Ga", 0.5038, 0.0029, 0.0025], ["Ga", 0.6692, 0.3307, 0.9998], ["Ga", 0.8378, 0.6669, 0.0015], ["Ga", 0.8427, 0.1688, 0.0004], ["N", 0.1663, 0.665, 0.0106], ["N", 0.3364, 0.9984, 0.0152], ["N", 0.1703, 0.1675, 0.0136], ["N", 0.3443, 0.5113, 0.013], ["N", 0.5042, 0.837, 0.0149], ["N", 0.5006, 0.3344, 0.0132], ["N", 0.666, 0.6637, 0.0137], ["N", 0.8341, 0.0004, 0.0158], ["N", 0.6744, 0.1662, 0.0139], ["N", 0.8364, 0.4971, 0.0131], ["N", 0.0018, 0.8323, 0.0147], ["N", 0.0079, 0.3327, 0.0142], ["Ga", 0.1658, 0.6656, 0.0533], ["Ga", 0.333, 0.9994, 0.0558], ["Ga", 0.1675, 0.1675, 0.0551], ["Ga", 0.3359, 0.5025, 0.0544], ["Ga", 0.4984, 0.8333, 0.0562], ["Ga", 0.5003, 0.334, 0.0546], ["Ga", 0.666, 0.6637, 0.0556], ["Ga", 0.8347, 0.002, 0.0566], ["Ga", 0.6682, 0.167, 0.0551], ["Ga", 0.8344, 0.4987, 0.0543], ["Ga", 0.0005, 0.8328, 0.0554], ["Ga", 0.0014, 0.3341, 0.055], ["N", 0.0, 0.5, 0.0685], ["N", 0.1667, 0.8333, 0.0685], ["N", 0.0, 0.0, 0.0685], ["N", 0.1667, 0.3333, 0.0685], ["N", 0.3333, 0.6667, 0.0685], ["N", 0.3333, 0.1667, 0.0685], ["N", 0.5, 0.5, 0.0685], ["N", 0.6667, 0.8333, 0.0685], ["N", 0.5, 0.0, 0.0685], ["N", 0.6667, 0.3333, 0.0685], ["N", 0.8333, 0.6667, 0.0685], ["N", 0.8333, 0.1667, 0.0685], ["Ga", 0.0, 0.5, 0.11], ["Ga", 0.1667, 0.8333, 0.11], ["Ga", 0.0, 0.0, 0.11], ["Ga", 0.1667, 0.3333, 0.11], ["Ga", 0.3333, 0.6667, 0.11], ["Ga", 0.3333, 0.1667, 0.11], ["Ga", 0.5, 0.5, 0.11], ["Ga", 0.6667, 0.8333, 0.11], ["Ga", 0.5, 0.0, 0.11], ["Ga", 0.6667, 0.3333, 0.11], ["Ga", 0.8333, 0.6667, 0.11], ["Ga", 0.8333, 0.1667, 0.11], ["N", 0.1667, 0.6667, 0.1235], ["N", 0.3333, 1.0, 0.1235], ["N", 0.1667, 0.1667, 0.1235], ["N", 0.3333, 0.5, 0.1235], ["N", 0.5, 0.8333, 0.1235], ["N", 0.5, 0.3333, 0.1235], ["N", 0.6667, 0.6667, 0.1235], ["N", 0.8333, 1.0, 0.1235], ["N", 0.6667, 0.1667, 0.1235], ["N", 0.8333, 0.5, 0.1235], ["N", 0.0, 0.8333, 0.1235], ["N", 1.0, 0.3333, 0.1235], ["Ga", 0.1667, 0.6667, 0.1649], ["Ga", 0.3333, 1.0, 0.1649], ["Ga", 0.1667, 0.1667, 0.1649], ["Ga", 0.3333, 0.5, 0.1649], ["Ga", 0.5, 0.8333, 0.1649], ["Ga", 0.5, 0.3333, 0.1649], ["Ga", 0.6667, 0.6667, 0.1649], ["Ga", 0.8333, 1.0, 0.1649], ["Ga", 0.6667, 0.1667, 0.1649], ["Ga", 0.8333, 0.5, 0.1649], ["Ga", 0.0, 0.8333, 0.1649], ["Ga", 1.0, 0.3333, 0.1649], ["N", 0.0, 0.5, 0.1785], ["N", 0.1667, 0.8333, 0.1785], ["N", 0.0, 0.0, 0.1785], ["N", 0.1667, 0.3333, 0.1785], ["N", 0.3333, 0.6667, 0.1785], ["N", 0.3333, 0.1667, 0.1785], ["N", 0.5, 0.5, 0.1785], ["N", 0.6667, 0.8333, 0.1785], ["N", 0.5, 0.0, 0.1785], ["N", 0.6667, 0.3333, 0.1785], ["N", 0.8333, 0.6667, 0.1785], ["N", 0.8333, 0.1667, 0.1785], ["Ga", 0.0, 0.5, 0.2199], ["Ga", 0.1667, 0.8333, 0.2199], ["Ga", 0.0, 0.0, 0.2199], ["Ga", 0.1667, 0.3333, 0.2199], ["Ga", 0.3333, 0.6667, 0.2199], ["Ga", 0.3333, 0.1667, 0.2199], ["Ga", 0.5, 0.5, 0.2199], ["Ga", 0.6667, 0.8333, 0.2199], ["Ga", 0.5, 0.0, 0.2199], ["Ga", 0.6667, 0.3333, 0.2199], ["Ga", 0.8333, 0.6667, 0.2199], ["Ga", 0.8333, 0.1667, 0.2199], ["N", 0.1667, 0.6667, 0.2335], ["N", 0.3333, 1.0, 0.2335], ["N", 0.1667, 0.1667, 0.2335], ["N", 0.3333, 0.5, 0.2335], ["N", 0.5, 0.8333, 0.2335], ["N", 0.5, 0.3333, 0.2335], ["N", 0.6667, 0.6667, 0.2335], ["N", 0.8333, 1.0, 0.2335], ["N", 0.6667, 0.1667, 0.2335], ["N", 0.8333, 0.5, 0.2335], ["N", 0.0, 0.8333, 0.2335], ["N", 1.0, 0.3333, 0.2335], ["H", 0.3333, 1.0, 0.2551], ["H", 0.1667, 0.1667, 0.2551], ["H", 0.3333, 0.5, 0.2551], ["H", 0.5, 0.8333, 0.2551], ["H", 0.6667, 0.6667, 0.2551], ["H", 0.6667, 0.1667, 0.2551], ["H", 0.8333, 0.5, 0.2551], ["H", 0.0, 0.8333, 0.2551], ["H", 1.0, 0.3333, 0.2551], ["B", 0.6831, 0.6178, 0.6444], ["B", 0.5378, 0.931, 0.7961], ["O", 0.4837, 0.2167, 0.9133], ["O", 0.1987, 0.5736, 0.6737], ["O", 0.3519, 0.6113, 0.7535], ["O", 0.4839, 0.0249, 0.8745], ["Al", 0.0364, 0.7358, 0.8576], ["Al", 0.4392, 0.1499, 0.8773], ["O", 0.8003, 0.0572, 0.735], ["Al", 0.0558, 0.6891, 0.7942], ["O", 0.3325, 0.4696, 0.6786], ["O", 0.2143, 0.6649, 0.8067], ["O", 0.9792, 0.6446, 0.8269], ["O", 0.2, 0.5758, 0.6227], ["O", 0.3943, 0.7388, 0.9614], ["O", 0.1486, 0.4835, 0.858], ["O", 0.6931, 0.102, 0.6621], ["O", 0.164, 0.1938, 0.6772], ["O", 0.4994, 0.2933, 0.8482], ["O", 0.5692, 0.089, 0.7405], ["O", 0.579, 0.7915, 0.7385], ["O", 0.4372, 0.8745, 0.7758], ["O", 0.8203, 0.9709, 0.9271], ["Al", 0.9887, 0.7838, 0.6526], ["O", 0.8673, 0.1826, 0.6307], ["O", 0.445, 0.2753, 0.6818], ["Al", 0.4946, 0.1479, 0.9469], ["O", 0.2594, 0.1272, 0.8766], ["B", 0.8852, 0.0297, 0.9514], ["Al", 0.9951, 0.6556, 0.7395], ["O", 0.8123, 0.6498, 0.9637], ["B", 0.1258, 0.0421, 0.8654], ["O", 0.9029, 0.6666, 0.8821], ["O", 0.0324, 0.0785, 0.8772], ["O", 0.9722, 0.4239, 0.961], ["O", 0.5608, 0.4252, 0.7929], ["O", 0.8218, 0.6704, 0.6334], ["Al", 0.5228, 0.9058, 0.8583], ["O", 0.3198, 0.1545, 0.8058], ["O", 0.1596, 0.0294, 0.9266], ["B", 0.2083, 0.0036, 0.9501], ["Al", 0.3754, 0.1892, 0.7148], ["O", 0.4589, 0.0406, 0.6672], ["Al", 0.512, 0.3925, 0.9208], ["O", 0.773, 0.7636, 0.7875], ["O", 0.533, 0.8901, 0.9238], ["O", 0.9593, 0.9842, 0.9656], ["Al", 0.0873, 0.5993, 0.6482], ["O", 0.5375, 0.6621, 0.8135], ["Al", 0.3215, 0.3063, 0.6591], ["O", 0.5721, 0.1828, 0.7869], ["O", 0.8948, 0.5249, 0.7177], ["Al", 0.2944, 0.7053, 0.7725], ["O", 0.8209, 0.3794, 0.679], ["Al", 0.6204, 0.6037, 0.789], ["O", 0.8707, 0.1455, 0.9619], ["Al", 0.7702, 0.5078, 0.8904], ["O", 0.6708, 0.974, 0.7846], ["B", 0.5059, 0.418, 0.8588], ["O", 0.2339, 0.0184, 0.7148], ["Al", 0.4921, 0.1996, 0.6538], ["O", 0.4212, 0.6994, 0.8524], ["B", 0.7011, 0.5544, 0.9503], ["O", 0.1412, 0.6885, 0.7589], ["Al", 0.8637, 0.0584, 0.8588], ["O", 0.8611, 0.0303, 0.6688], ["O", 0.096, 0.9335, 0.8479], ["O", 0.4829, 0.9899, 0.962], ["O", 0.5303, 0.8735, 0.6782], ["O", 0.2018, 0.7592, 0.8646], ["Al", 0.7981, 0.9329, 0.7949], ["O", 0.1332, 0.3984, 0.7102], ["B", 0.471, 0.6195, 0.838], ["Al", 0.6981, 0.0004, 0.9106], ["O", 0.3137, 0.2997, 0.7283], ["O", 0.7674, 0.3546, 0.8805], ["O", 0.924, 0.9839, 0.7661], ["B", 0.2426, 0.2313, 0.8002], ["B", 0.5563, 0.0017, 0.6703], ["O", 0.6896, 0.9513, 0.8749], ["Al", 0.2388, 0.6581, 0.843], ["O", 0.8724, 0.2198, 0.8648], ["O", 0.6454, 0.2783, 0.6321], ["B", 0.0837, 0.452, 0.8812], ["O", 0.0169, 0.9552, 0.634], ["Al", 0.1429, 0.0096, 0.8131], ["O", 0.8551, 0.9779, 0.8283], ["Al", 0.6264, 0.9669, 0.7462], ["B", 0.099, 0.9234, 0.7111], ["B", 0.218, 0.4807, 0.6903], ["O", 0.556, 0.4971, 0.9575], ["O", 0.978, 0.6301, 0.6728], ["O", 0.4438, 0.4868, 0.8482], ["B", 0.4875, 0.6621, 0.747], ["O", 0.5769, 0.4611, 0.8842], ["B", 0.7864, 0.0559, 0.649], ["Al", 0.1634, 0.1607, 0.9065], ["O", 0.164, 0.8791, 0.9624], ["Al", 0.9463, 0.3009, 0.9355], ["O", 0.3328, 0.126, 0.9623], ["O", 0.1166, 0.1542, 0.8127], ["O", 0.4593, 0.6791, 0.6315], ["Al", 0.5895, 0.7883, 0.6565], ["O", 0.5202, 0.9417, 0.8235], ["O", 0.3541, 0.1937, 0.6336], ["O", 0.6706, 0.6924, 0.6655], ["Al", 0.0173, 0.0369, 0.6671], ["O", 0.1178, 0.7668, 0.6324], ["O", 0.6948, 0.923, 0.6313], ["B", 0.9111, 0.0461, 0.7404], ["O", 0.0226, 0.0903, 0.7229], ["O", 0.9422, 0.4539, 0.6304], ["O", 0.631, 0.2828, 0.9634], ["Al", 0.3056, 0.5413, 0.6458], ["Al", 0.9349, 0.8207, 0.7679], ["O", 0.2956, 0.3406, 0.7836], ["O", 0.0932, 0.2536, 0.9279], ["O", 0.5746, 0.5023, 0.6318], ["Al", 0.1525, 0.2525, 0.7127], ["Al", 0.8043, 0.2948, 0.6476], ["O", 0.2574, 0.3809, 0.9653], ["O", 0.7881, 0.1937, 0.9121], ["B", 0.5484, 0.1714, 0.7582], ["O", 0.0342, 0.8984, 0.6838], ["O", 0.0861, 0.8733, 0.7905], ["O", 0.0328, 0.4285, 0.9057], ["B", 0.8088, 0.2601, 0.8842], ["O", 0.3239, 0.335, 0.9195], ["O", 0.2575, 0.3721, 0.6306], ["O", 0.0147, 0.8272, 0.732], ["Al", 0.5056, 0.2636, 0.8084], ["B", 0.2277, 0.3339, 0.9391], ["O", 0.4859, 0.2472, 0.7462], ["O", 0.9042, 0.6434, 0.7706], ["B", 0.4657, 0.864, 0.9485], ["Al", 0.4285, 0.3779, 0.7585], ["O", 0.5376, 0.5668, 0.7542], ["B", 0.8931, 0.5079, 0.6898], ["O", 0.7043, 0.4925, 0.9255]]}, "structure_after_r2scan": {"lattice_angstrom": [[9.567, 5.524, 0.0], [-9.567, 5.524, 0.0], [0.0, 0.0, 47.239]], "sites_fractional": [["Ga", 0.0057, 0.4965, 0.5936], ["Ga", 0.1592, 0.8224, 0.5947], ["Ga", 0.0018, 0.993, 0.5959], ["Ga", 0.1765, 0.3374, 0.594], ["Ga", 0.3307, 0.6636, 0.5946], ["Ga", 0.3332, 0.1714, 0.5951], ["Ga", 0.5056, 0.5043, 0.5948], ["Ga", 0.6693, 0.8448, 0.594], ["Ga", 0.5022, 0.0028, 0.5879], ["Ga", 0.6636, 0.3335, 0.5944], ["Ga", 0.8309, 0.6641, 0.5931], ["Ga", 0.8428, 0.1685, 0.5919], ["N", 0.1662, 0.6695, 0.5777], ["N", 0.3303, 0.999, 0.5828], ["N", 0.1647, 0.163, 0.5814], ["N", 0.3411, 0.5034, 0.5796], ["N", 0.4979, 0.8343, 0.5801], ["N", 0.4995, 0.3337, 0.5801], ["N", 0.6687, 0.6756, 0.5809], ["N", 0.8408, 0.0012, 0.5801], ["N", 0.6716, 0.1683, 0.5798], ["N", 0.8304, 0.4978, 0.5804], ["N", 0.9987, 0.8297, 0.5802], ["N", 0.0086, 0.3334, 0.5795], ["Ga", 0.1665, 0.6671, 0.5382], ["Ga", 0.3306, 0.9994, 0.5393], ["Ga", 0.1656, 0.1661, 0.5398], ["Ga", 0.3346, 0.5005, 0.5391], ["Ga", 0.499, 0.8312, 0.5385], ["Ga", 0.5, 0.3339, 0.5393], ["Ga", 0.6666, 0.6676, 0.5395], ["Ga", 0.8351, 0.9998, 0.5391], ["Ga", 0.6687, 0.1687, 0.5383], ["Ga", 0.8332, 0.5, 0.5393], ["Ga", 0.9997, 0.8328, 0.5392], ["Ga", 0.0024, 0.3345, 0.5388], ["N", 0.0, 0.5, 0.5254], ["N", 0.1667, 0.8333, 0.5254], ["N", 0.0, 0.0, 0.5254], ["N", 0.1667, 0.3333, 0.5254], ["N", 0.3333, 0.6667, 0.5254], ["N", 0.3333, 0.1667, 0.5254], ["N", 0.5, 0.5, 0.5254], ["N", 0.6667, 0.8333, 0.5254], ["N", 0.5, 0.0, 0.5254], ["N", 0.6667, 0.3333, 0.5254], ["N", 0.8333, 0.6667, 0.5254], ["N", 0.8333, 0.1667, 0.5254], ["Ga", 0.0, 0.5, 0.484], ["Ga", 0.1667, 0.8333, 0.484], ["Ga", 0.0, 0.0, 0.484], ["Ga", 0.1667, 0.3333, 0.484], ["Ga", 0.3333, 0.6667, 0.484], ["Ga", 0.3333, 0.1667, 0.484], ["Ga", 0.5, 0.5, 0.484], ["Ga", 0.6667, 0.8333, 0.484], ["Ga", 0.5, 0.0, 0.484], ["Ga", 0.6667, 0.3333, 0.484], ["Ga", 0.8333, 0.6667, 0.484], ["Ga", 0.8333, 0.1667, 0.484], ["N", 0.1667, 0.6667, 0.4704], ["N", 0.3333, 1.0, 0.4704], ["N", 0.1667, 0.1667, 0.4704], ["N", 0.3333, 0.5, 0.4704], ["N", 0.5, 0.8333, 0.4704], ["N", 0.5, 0.3333, 0.4704], ["N", 0.6667, 0.6667, 0.4704], ["N", 0.8333, 1.0, 0.4704], ["N", 0.6667, 0.1667, 0.4704], ["N", 0.8333, 0.5, 0.4704], ["N", 0.0, 0.8333, 0.4704], ["N", 1.0, 0.3333, 0.4704], ["Ga", 0.1667, 0.6667, 0.429], ["Ga", 0.3333, 1.0, 0.429], ["Ga", 0.1667, 0.1667, 0.429], ["Ga", 0.3333, 0.5, 0.429], ["Ga", 0.5, 0.8333, 0.429], ["Ga", 0.5, 0.3333, 0.429], ["Ga", 0.6667, 0.6667, 0.429], ["Ga", 0.8333, 1.0, 0.429], ["Ga", 0.6667, 0.1667, 0.429], ["Ga", 0.8333, 0.5, 0.429], ["Ga", 0.0, 0.8333, 0.429], ["Ga", 1.0, 0.3333, 0.429], ["N", 0.0, 0.5, 0.4155], ["N", 0.1667, 0.8333, 0.4155], ["N", 0.0, 0.0, 0.4155], ["N", 0.1667, 0.3333, 0.4155], ["N", 0.3333, 0.6667, 0.4155], ["N", 0.3333, 0.1667, 0.4155], ["N", 0.5, 0.5, 0.4155], ["N", 0.6667, 0.8333, 0.4155], ["N", 0.5, 0.0, 0.4155], ["N", 0.6667, 0.3333, 0.4155], ["N", 0.8333, 0.6667, 0.4155], ["N", 0.8333, 0.1667, 0.4155], ["Ga", 0.0, 0.5, 0.374], ["Ga", 0.1667, 0.8333, 0.374], ["Ga", 0.0, 0.0, 0.374], ["Ga", 0.1667, 0.3333, 0.374], ["Ga", 0.3333, 0.6667, 0.374], ["Ga", 0.3333, 0.1667, 0.374], ["Ga", 0.5, 0.5, 0.374], ["Ga", 0.6667, 0.8333, 0.374], ["Ga", 0.5, 0.0, 0.374], ["Ga", 0.6667, 0.3333, 0.374], ["Ga", 0.8333, 0.6667, 0.374], ["Ga", 0.8333, 0.1667, 0.374], ["N", 0.1667, 0.6667, 0.3605], ["N", 0.3333, 1.0, 0.3605], ["N", 0.1667, 0.1667, 0.3605], ["N", 0.3333, 0.5, 0.3605], ["N", 0.5, 0.8333, 0.3605], ["N", 0.5, 0.3333, 0.3605], ["N", 0.6667, 0.6667, 0.3605], ["N", 0.8333, 1.0, 0.3605], ["N", 0.6667, 0.1667, 0.3605], ["N", 0.8333, 0.5, 0.3605], ["N", 0.0, 0.8333, 0.3605], ["N", 1.0, 0.3333, 0.3605], ["H", 0.3333, 1.0, 0.3389], ["H", 0.1667, 0.1667, 0.3389], ["H", 0.3333, 0.5, 0.3389], ["H", 0.5, 0.8333, 0.3389], ["H", 0.6667, 0.6667, 0.3389], ["H", 0.6667, 0.1667, 0.3389], ["H", 0.8333, 0.5, 0.3389], ["H", 0.0, 0.8333, 0.3389], ["H", 1.0, 0.3333, 0.3389], ["Ga", 0.9927, 0.4886, 0.9966], ["Ga", 0.1646, 0.8354, 0.9992], ["Ga", 0.9947, 0.9967, 0.0019], ["Ga", 0.1716, 0.3387, 0.0008], ["Ga", 0.3348, 0.6731, 0.9981], ["Ga", 0.3319, 0.1626, 0.0015], ["Ga", 0.4982, 0.4974, 0.9977], ["Ga", 0.667, 0.8331, 0.0081], ["Ga", 0.4998, 0.0019, 0.0018], ["Ga", 0.6647, 0.3293, 0.9994], ["Ga", 0.8331, 0.6652, 0.0009], ["Ga", 0.8383, 0.1684, 0.0006], ["N", 0.1616, 0.6636, 0.0107], ["N", 0.3328, 0.9975, 0.015], ["N", 0.1658, 0.1662, 0.0131], ["N", 0.3399, 0.5092, 0.013], ["N", 0.5006, 0.836, 0.0145], ["N", 0.4965, 0.333, 0.0134], ["N", 0.6627, 0.6633, 0.0138], ["N", 0.831, 0.0007, 0.0161], ["N", 0.67, 0.165, 0.0138], ["N", 0.8315, 0.4959, 0.0131], ["N", 0.9973, 0.8311, 0.0144], ["N", 0.004, 0.3317, 0.0144], ["Ga", 0.1649, 0.6654, 0.0533], ["Ga", 0.3326, 0.9994, 0.0556], ["Ga", 0.1669, 0.1672, 0.0548], ["Ga", 0.3352, 0.5021, 0.0544], ["Ga", 0.4981, 0.8335, 0.056], ["Ga", 0.4998, 0.3337, 0.0546], ["Ga", 0.6659, 0.6638, 0.0556], ["Ga", 0.8344, 0.0021, 0.0566], ["Ga", 0.6676, 0.1669, 0.0549], ["Ga", 0.8337, 0.4986, 0.0542], ["Ga", 0.9999, 0.8326, 0.0551], ["Ga", 0.0008, 0.3339, 0.055], ["N", 0.0, 0.5, 0.0685], ["N", 0.1667, 0.8333, 0.0685], ["N", 0.0, 0.0, 0.0685], ["N", 0.1667, 0.3333, 0.0685], ["N", 0.3333, 0.6667, 0.0685], ["N", 0.3333, 0.1667, 0.0685], ["N", 0.5, 0.5, 0.0685], ["N", 0.6667, 0.8333, 0.0685], ["N", 0.5, 0.0, 0.0685], ["N", 0.6667, 0.3333, 0.0685], ["N", 0.8333, 0.6667, 0.0685], ["N", 0.8333, 0.1667, 0.0685], ["Ga", 0.0, 0.5, 0.11], ["Ga", 0.1667, 0.8333, 0.11], ["Ga", 0.0, 0.0, 0.11], ["Ga", 0.1667, 0.3333, 0.11], ["Ga", 0.3333, 0.6667, 0.11], ["Ga", 0.3333, 0.1667, 0.11], ["Ga", 0.5, 0.5, 0.11], ["Ga", 0.6667, 0.8333, 0.11], ["Ga", 0.5, 0.0, 0.11], ["Ga", 0.6667, 0.3333, 0.11], ["Ga", 0.8333, 0.6667, 0.11], ["Ga", 0.8333, 0.1667, 0.11], ["N", 0.1667, 0.6667, 0.1235], ["N", 0.3333, 1.0, 0.1235], ["N", 0.1667, 0.1667, 0.1235], ["N", 0.3333, 0.5, 0.1235], ["N", 0.5, 0.8333, 0.1235], ["N", 0.5, 0.3333, 0.1235], ["N", 0.6667, 0.6667, 0.1235], ["N", 0.8333, 1.0, 0.1235], ["N", 0.6667, 0.1667, 0.1235], ["N", 0.8333, 0.5, 0.1235], ["N", 0.0, 0.8333, 0.1235], ["N", 1.0, 0.3333, 0.1235], ["Ga", 0.1667, 0.6667, 0.1649], ["Ga", 0.3333, 1.0, 0.1649], ["Ga", 0.1667, 0.1667, 0.1649], ["Ga", 0.3333, 0.5, 0.1649], ["Ga", 0.5, 0.8333, 0.1649], ["Ga", 0.5, 0.3333, 0.1649], ["Ga", 0.6667, 0.6667, 0.1649], ["Ga", 0.8333, 1.0, 0.1649], ["Ga", 0.6667, 0.1667, 0.1649], ["Ga", 0.8333, 0.5, 0.1649], ["Ga", 0.0, 0.8333, 0.1649], ["Ga", 1.0, 0.3333, 0.1649], ["N", 0.0, 0.5, 0.1785], ["N", 0.1667, 0.8333, 0.1785], ["N", 0.0, 0.0, 0.1785], ["N", 0.1667, 0.3333, 0.1785], ["N", 0.3333, 0.6667, 0.1785], ["N", 0.3333, 0.1667, 0.1785], ["N", 0.5, 0.5, 0.1785], ["N", 0.6667, 0.8333, 0.1785], ["N", 0.5, 0.0, 0.1785], ["N", 0.6667, 0.3333, 0.1785], ["N", 0.8333, 0.6667, 0.1785], ["N", 0.8333, 0.1667, 0.1785], ["Ga", 0.0, 0.5, 0.2199], ["Ga", 0.1667, 0.8333, 0.2199], ["Ga", 0.0, 0.0, 0.2199], ["Ga", 0.1667, 0.3333, 0.2199], ["Ga", 0.3333, 0.6667, 0.2199], ["Ga", 0.3333, 0.1667, 0.2199], ["Ga", 0.5, 0.5, 0.2199], ["Ga", 0.6667, 0.8333, 0.2199], ["Ga", 0.5, 0.0, 0.2199], ["Ga", 0.6667, 0.3333, 0.2199], ["Ga", 0.8333, 0.6667, 0.2199], ["Ga", 0.8333, 0.1667, 0.2199], ["N", 0.1667, 0.6667, 0.2335], ["N", 0.3333, 1.0, 0.2335], ["N", 0.1667, 0.1667, 0.2335], ["N", 0.3333, 0.5, 0.2335], ["N", 0.5, 0.8333, 0.2335], ["N", 0.5, 0.3333, 0.2335], ["N", 0.6667, 0.6667, 0.2335], ["N", 0.8333, 1.0, 0.2335], ["N", 0.6667, 0.1667, 0.2335], ["N", 0.8333, 0.5, 0.2335], ["N", 0.0, 0.8333, 0.2335], ["N", 1.0, 0.3333, 0.2335], ["H", 0.3333, 1.0, 0.2551], ["H", 0.1667, 0.1667, 0.2551], ["H", 0.3333, 0.5, 0.2551], ["H", 0.5, 0.8333, 0.2551], ["H", 0.6667, 0.6667, 0.2551], ["H", 0.6667, 0.1667, 0.2551], ["H", 0.8333, 0.5, 0.2551], ["H", 0.0, 0.8333, 0.2551], ["H", 1.0, 0.3333, 0.2551], ["B", 0.6748, 0.6166, 0.6442], ["B", 0.5133, 0.9201, 0.7967], ["O", 0.4641, 0.2126, 0.9132], ["O", 0.1847, 0.566, 0.6734], ["O", 0.3245, 0.6008, 0.7537], ["O", 0.4583, 0.0178, 0.8745], ["Al", 0.0112, 0.7265, 0.8581], ["Al", 0.4165, 0.1442, 0.8774], ["O", 0.7752, 0.0456, 0.7344], ["Al", 0.029, 0.6762, 0.795], ["O", 0.3175, 0.4621, 0.6788], ["O", 0.1889, 0.6537, 0.8077], ["O", 0.952, 0.6332, 0.8276], ["O", 0.1849, 0.5655, 0.6222], ["O", 0.3788, 0.7348, 0.9615], ["O", 0.1272, 0.4736, 0.8591], ["O", 0.6822, 0.0966, 0.6621], ["O", 0.1481, 0.186, 0.6777], ["O", 0.4757, 0.2869, 0.8485], ["O", 0.546, 0.0796, 0.7412], ["O", 0.5515, 0.7815, 0.7385], ["O", 0.4105, 0.8627, 0.7769], ["O", 0.7957, 0.9601, 0.9279], ["Al", 0.9803, 0.7787, 0.653], ["O", 0.8569, 0.1773, 0.6308], ["O", 0.4291, 0.2693, 0.6824], ["Al", 0.4822, 0.1454, 0.9464], ["O", 0.2367, 0.1204, 0.8767], ["B", 0.8651, 0.0204, 0.9517], ["Al", 0.9709, 0.6461, 0.7403], ["O", 0.7989, 0.6402, 0.9635], ["B", 0.1023, 0.0329, 0.866], ["O", 0.878, 0.6616, 0.8825], ["O", 0.0093, 0.0701, 0.8776], ["O", 0.9523, 0.4144, 0.9619], ["O", 0.5351, 0.4171, 0.7933], ["O", 0.8144, 0.6706, 0.6334], ["Al", 0.4994, 0.8993, 0.8588], ["O", 0.2969, 0.1445, 0.8063], ["O", 0.1427, 0.0272, 0.9273], ["B", 0.1951, 0.001, 0.9502], ["Al", 0.3571, 0.1818, 0.7154], ["O", 0.4499, 0.04, 0.6682], ["Al", 0.4915, 0.3884, 0.9206], ["O", 0.749, 0.7531, 0.7886], ["O", 0.509, 0.8804, 0.9226], ["O", 0.9396, 0.9739, 0.9656], ["Al", 0.0737, 0.5913, 0.6482], ["O", 0.51, 0.6546, 0.8134], ["Al", 0.3059, 0.2982, 0.6597], ["O", 0.5502, 0.1752, 0.7878], ["O", 0.872, 0.5204, 0.7175], ["Al", 0.2684, 0.6936, 0.7736], ["O", 0.8106, 0.3718, 0.6793], ["Al", 0.594, 0.5955, 0.7895], ["O", 0.8548, 0.1385, 0.9619], ["Al", 0.7478, 0.5009, 0.8901], ["O", 0.6455, 0.9623, 0.7847], ["B", 0.4827, 0.4117, 0.8589], ["O", 0.2153, 0.011, 0.7158], ["Al", 0.4827, 0.1985, 0.6546], ["O", 0.3978, 0.6925, 0.8531], ["B", 0.6849, 0.5476, 0.9504], ["O", 0.1151, 0.675, 0.7597], ["Al", 0.8407, 0.0511, 0.8589], ["O", 0.8478, 0.0207, 0.6681], ["O", 0.0736, 0.9243, 0.8486], ["O", 0.4728, 0.9875, 0.9614], ["O", 0.5169, 0.8685, 0.678], ["O", 0.1743, 0.746, 0.8656], ["Al", 0.7734, 0.9227, 0.7953], ["O", 0.114, 0.3894, 0.7096], ["B", 0.4471, 0.6129, 0.8383], ["Al", 0.6765, 0.9919, 0.9107], ["O", 0.2946, 0.2928, 0.7282], ["O", 0.7452, 0.3472, 0.881], ["O", 0.8962, 0.9712, 0.766], ["B", 0.2174, 0.2195, 0.8004], ["B", 0.5455, 0.9985, 0.6707], ["O", 0.6671, 0.9452, 0.8749], ["Al", 0.2144, 0.6477, 0.8439], ["O", 0.851, 0.2127, 0.8654], ["O", 0.6345, 0.2727, 0.6321], ["B", 0.0634, 0.4467, 0.8824], ["O", 0.0115, 0.9524, 0.6341], ["Al", 0.1215, 0.9987, 0.8138], ["O", 0.8302, 0.9695, 0.8286], ["Al", 0.6029, 0.9573, 0.7464], ["B", 0.0811, 0.9146, 0.712], ["B", 0.2026, 0.4727, 0.6903], ["O", 0.5408, 0.494, 0.958], ["O", 0.9651, 0.6226, 0.6728], ["O", 0.4211, 0.4804, 0.8483], ["B", 0.4607, 0.6527, 0.7475], ["O", 0.5557, 0.4563, 0.8841], ["B", 0.7743, 0.0498, 0.6487], ["Al", 0.1432, 0.1549, 0.9065], ["O", 0.1532, 0.8764, 0.9623], ["Al", 0.925, 0.2934, 0.9358], ["O", 0.3211, 0.1234, 0.9622], ["O", 0.0916, 0.1412, 0.8129], ["O", 0.4431, 0.6734, 0.6316], ["Al", 0.5754, 0.7836, 0.6561], ["O", 0.4989, 0.9347, 0.8241], ["O", 0.3464, 0.1923, 0.6337], ["O", 0.6591, 0.6906, 0.6649], ["Al", 0.0038, 0.0284, 0.6673], ["O", 0.107, 0.7595, 0.6322], ["O", 0.68, 0.9186, 0.6307], ["B", 0.8866, 0.0362, 0.7404], ["O", 0.0012, 0.0838, 0.7236], ["O", 0.9292, 0.4466, 0.6301], ["O", 0.6174, 0.2785, 0.9634], ["Al", 0.2903, 0.533, 0.6459], ["Al", 0.9105, 0.8106, 0.7686], ["O", 0.2686, 0.3272, 0.7834], ["O", 0.0732, 0.2487, 0.9272], ["O", 0.5685, 0.501, 0.6313], ["Al", 0.1324, 0.2434, 0.7132], ["Al", 0.793, 0.2883, 0.6478], ["O", 0.2368, 0.3842, 0.9643], ["O", 0.7663, 0.1856, 0.9126], ["B", 0.5258, 0.1621, 0.7591], ["O", 0.0195, 0.8904, 0.6843], ["O", 0.0616, 0.8622, 0.7912], ["O", 0.008, 0.4233, 0.9065], ["B", 0.7869, 0.2528, 0.8846], ["O", 0.3042, 0.3314, 0.9193], ["O", 0.245, 0.3649, 0.6309], ["O", 0.9941, 0.8192, 0.7326], ["Al", 0.4826, 0.2558, 0.8087], ["B", 0.2073, 0.3318, 0.9386], ["O", 0.4642, 0.2387, 0.747], ["O", 0.8785, 0.6331, 0.771], ["B", 0.4486, 0.8586, 0.9481], ["Al", 0.4057, 0.3685, 0.759], ["O", 0.5117, 0.5582, 0.7548], ["B", 0.8781, 0.5012, 0.6899], ["O", 0.6835, 0.4862, 0.9253]]}, "definitions": "The barrier for holes is the channel's valence edge less the insulator's, and that for electrons is the insulator's conduction edge less the channel's. By our own rule, the glass's valence edge passes over one filled level for every 20 anions, which in oxides usually puts it 0.2 to 0.7 eV under the highest, and with nitrogen can put it further. Its conduction edge passes over up to as many empty levels that are spread over fewer than ten atoms.", "run_times": ["r²SCAN and HSE06 on the channel's crystal (4 atoms): 11 s on 16 vCPUs (Intel Xeon).", "melt, quench and vibrations of the glass with PET-MAD, 6 runs (125 atoms): 1,230 to 2,895 s each on 4 vCPUs (AMD EPYC, Intel Xeon).", "r²SCAN relaxation of the glass in the DFT code, 6 runs (125 atoms): 151 to 278 s each on 16 vCPUs (AMD EPYC).", "levels of the glass in the DFT code, once with HSE06 and twice with dielectric-dependent PBE0, 6 runs (125 atoms): 172 to 465 s each on 16 vCPUs (AMD EPYC, Intel Xeon).", "melt and quench of the insulator on the channel with PET-MAD, 10 runs (307 atoms): 776 to 2,250 s each on 16 vCPUs (AMD EPYC, Intel Xeon).", "r²SCAN relaxation of the stack in the DFT code, 10 runs (397 atoms): 310 to 923 s each on 16 vCPUs (AMD EPYC)."]}